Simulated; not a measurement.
{"formula": "ScAl3N4", "space_group": "Cm", "property": "second-order optical susceptibility", "method": {"name": "r²SCAN perturbation theory to third order, for the electrons at low frequency with the ions held", "program": "The DFT code, with our own scripts for the figures over directions", "known_error": "In our tests on 17 crystals with gaps over 1.5 eV in r²SCAN, a main entry was typically 15% from the one measured with infrared light and at worst 3 times it, in NaNO₂, and small entries were far rougher."}, "notes": ["The response has local fields but no excitons, and keeps r²SCAN's own gap, which is about 4.3 eV on its k-mesh, though a mesh can miss the band edges.", "d is half of χ⁽²⁾, in Voigt's notation with x along a, y along b and z normal to both. Symmetry, and Kleinman's at low frequency, gives the entries that aren't listed, and all change sign in the inverted crystal.", "A powder's d is Kurtz and Perry's root mean square over orientations, which ignores phase matching. The largest d is a size, without its sign.", "Miller's ratio is the powder's d over the cube of the mean linear susceptibility.", "The remaining notes are on the crystal's structure and ground state.", "The gap in r²SCAN is typically 20 to 30% too narrow, by our tests."], "structure": {"cell": {"a": 11.564, "b": 3.205, "c": 5.596, "beta": 118.94}, "sites": [["Sc", "2a", 0, 0, 0], ["Al", "2a", 0.2402, 0, 0.8994], ["Al", "2a", 0.4946, 0, 0.4882], ["Al", "2a", 0.7479, 0, 0.4151], ["N", "2a", 0.052, 0, 0.6956], ["N", "2a", 0.3007, 0, 0.2941], ["N", "2a", 0.5628, 0, 0.2479], ["N", "2a", 0.7946, 0, 0.7943]], "relaxed_in": "r²SCAN", "starting_structure": "an ordered model of a disordered alloy, made by putting other elements into a structure from the Materials Project or the Crystallography Open Database and relaxing it with the learned potential PET-OMat"}, "values": {"powder_d_pm_per_V": 5.83, "largest_d_with_pump_and_harmonic_polarised_alike_pm_per_V": 9.38, "light_polarised_for_that_d": "at θ = 54° from z and φ = 81° from x", "d_pm_per_V": {"d32": 7.82, "d31": -3.72, "d13": 3.04, "d11": 1.7, "d12": 1.0, "d33": 0.15}, "refractive_indices_for_light_polarised": {"at θ = 48° from z and φ = 180° from x": 2.17, "along b": 2.186, "at θ = 42° from z and φ = 0° from x": 2.222}, "miller_ratio_pm_per_V": 0.105}, "ground_state": {"method": "r²SCAN", "program": "dft", "energy_above_hull_meV_per_atom": 157, "magnetic_order": "none"}, "run_times": {"this_property": ["r²SCAN DFPT Raman tensors and χ⁽²⁾ with their ground state (8 atoms, 75 k-points, 320-point k-mesh for the density and further k-points of its own for the field's response): 31 s on 16 vCPUs (AMD EPYC)."]}}